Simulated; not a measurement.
{"formula": "Hf7ZrO16", "space_group": "I-4m2", "property": "vacancy", "of": {"defect": "O vacancy", "site": ["O", "8i", 0.2515, 0, 0.4013], "charge": 0}, "method": {"name": "r²SCAN supercell, relaxed in a fixed cell", "program": "dft", "known_error": "In 25 pure metals the vacancy's energy was 0.3 eV from the measured one on average and up to 1.1 eV off, and O's in twelve oxides 0.8 eV and up to 1.9; no alloy or metallic compound was checked, and of magnetic compounds only two oxides, whose O vacancies were 0.3 and 0.9 eV too high."}, "notes": ["It is in a supercell of 96 atoms that repeats every 10.1 Å.", "In the compound the chemical potential of O is at most its element's, and wherever it is lower, the vacancy costs less by as much.", "Only the neutral defect was calculated, though in a crystal with a gap a charged one may cost less.", "An element's sites are numbered in the order in which the structure lists them.", "The values leave out spin–orbit coupling.", "The remaining notes are on the crystal's structure and ground state.", "The gap in r²SCAN is typically 20 to 30% too narrow, by our tests."], "values": {"formation_energy_with_its_atom_put_in_its_element_eV": 6.36, "the_same_with_no_atom_moved_eV": 6.59, "element_as": "O₂ molecules", "change_of_net_moment_muB": 0.0}, "structure": {"cell": {"a": 7.16, "c": 10.412}, "sites": [["Hf", "2a", 0, 0, 0], ["Hf", "4f", 0, 0.5, 0.0005], ["Hf", "8h", 0.2501, 0.7501, 0.25], ["Zr", "2b", 0, 0, 0.5], ["O", "8i", 0.2484, 0, 0.152], ["O", "8i", 0.2504, 0, 0.9021], ["O", "8i", 0.2503, 0, 0.6521], ["O", "8i", 0.2515, 0, 0.4013]], "relaxed_in": "r²SCAN", "starting_structure": "an ordered model of a disordered alloy, made by putting other elements into a structure from the Materials Project or the Crystallography Open Database and relaxing it with the learned potential PET-OMat"}, "ground_state": {"method": "r²SCAN", "program": "dft", "energy_above_hull_meV_per_atom": 45, "magnetic_order": "none"}, "notes_on_the_results": {"notes": ["Of the sites that DFT relaxed, the cheapest is O4.", "Relaxing moves the nearest atoms: 3 Hf by between 0.14 Å inwards and 0.07 Å outwards; 1 Zr by 0.10 Å inwards.", "The crystal's gap in r²SCAN is 5.10 eV, and the vacancy leaves 2.0 electrons in it, about 3.0 eV above the valence band, and 2.0 empty states in it, about 4.8 eV above the valence band.", "A learned potential (PET-OMat) gave DFT its first guesses, and found no other low minimum by pushing the atoms around this vacancy. Also relaxed: O2, 0.10 eV higher (its largest move is O's 0.21 Å and its highest filled level lies about 2.9 eV above the valence band); O1, 0.10 eV higher (its largest move is O's 0.19 Å and its highest filled level lies about 3.0 eV above the valence band); O3, 0.10 eV higher (its largest move is O's 0.18 Å and its highest filled level lies about 2.9 eV above the valence band)."]}, "run_times": {"this_property": ["The learned potential PET-OMat, relaxations of a supercell with a vacancy (95 atoms, 4 defect positions): 1.9 min on 16 vCPUs (Intel Xeon).", "r²SCAN relaxation in a fixed cell, 5 runs (8 k-points): from 66 s (96 atoms, 6 steps) to 2.8 min (95 atoms, 12 steps) on 16 vCPUs (AMD EPYC), summing to 10 min.", "r²SCAN single point, 12 runs (95 atoms): from 77 s (8 k-points, spin-polarised) to 2.9 min (3×3×3 k-mesh) on 16 vCPUs, summing to 21 min.", "r²SCAN single point, 5 runs: from 14 s (24 atoms, 32 k-points) to 3.3 min (95 atoms, 8 k-points) on 4 vCPUs (Intel Xeon), summing to 7.1 min.", "r²SCAN single point (95 atoms, 8 k-points): 4 s on one H100 GPU.", "Together these used 9.3 vCPU-hours and 4 s of an H100.", "Its runs, timed or not, include those on the perfect crystal, but not any shared ones behind its element's energy."]}}